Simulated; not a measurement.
{"formula": "AgV2(P2O7)2", "space_group": "P-1", "property": "surface energy and work function", "of": {"face": "(0 0 1)", "termination": "half a plane of V, with O at 0.55 Å beneath it as cut"}, "method": {"name": "r²SCAN on a slab", "program": "dft"}, "notes": ["The cut leaves half of one plane on each side, and a face that ends in a whole plane can have very different values.", "The cut breaks 9.3 V–O (1.89 to 1.99 Å) bonds per nm², for the two new faces together.", "The slab is bare and stoichiometric. A learned potential (PET-OMat) chose its cut and starting positions, from which r²SCAN relaxed it, with its middle held.", "The remaining notes are on the crystal's structure and ground state.", "Without a U, r²SCAN can turn an insulating oxide or halide with moments into a metal.", "r²SCAN can give a metal moments that are too large, or that the real one lacks, and can choose the wrong order."], "caution": "Some of these results are doubtful; see the notes after them.", "values": {"surface_energy_J_per_m2": null, "work_function_eV": null}, "structure": {"cell": {"a": 4.798, "b": 6.962, "c": 7.953, "alpha": 91, "beta": 93.95, "gamma": 105.2}, "sites": [["Ag", "1a", 0, 0, 0], ["V", "1b", 0, 0, 0.5], ["V", "1e", 0.5, 0.5, 0], ["P", "2i", 0.0099, 0.6253, 0.7538], ["P", "2i", 0.3788, 0.7647, 0.302], ["O", "2i", 0.1015, 0.8018, 0.6462], ["O", "2i", 0.1529, 0.3298, 0.0965], ["O", "2i", 0.1782, 0.9011, 0.3085], ["O", "2i", 0.2101, 0.5473, 0.3595], ["O", "2i", 0.2656, 0.5463, 0.8106], ["O", "2i", 0.3619, 0.1779, 0.5696], ["O", "2i", 0.4561, 0.7422, 0.1214]], "relaxed_in": "r²SCAN", "starting_structure": "a guess, made by putting other elements into another crystal's structure, and relaxing or resizing it with learned potentials", "slab": {"atoms": 84, "thickness_A": 15.9, "surface_cell": {"a": 6.96, "b": 9.6, "gamma": 74.8}}}, "ground_state": {"method": "r²SCAN", "program": "dft", "energy_above_hull_meV_per_atom": 0, "magnetic_order": "ferromagnetic"}, "notes_on_the_results": {"notes": ["More than 3.5 Å below the face, neighbouring atoms move 0.5 Å against each other as the slab relaxes, so it may no longer be a piece of this crystal. So its figures are unreliable, and none is given as a value.", "In r²SCAN+U (U = 1 eV on V) the crystal has a gap of 0.35 eV. Here it's relaxed and cut without the U, which our slabs keep only for closed shells, or for magnets with a clear gap. The slab's d or f electrons may still have settled in other orbitals than the crystal's, which isn't checked directly.", "The remaining notes are on the crystal's structure and ground state.", "The ground state's Fermi level lies about 0.7 eV above a gap of about 0.4 eV, with 3 electrons between them for every 21 atoms, and about 0.2 eV below a gap of about 0.3 eV, with 1 hole between them for every 21 atoms."], "on_the_method": {"known_error": "None applies, since it gives no value."}}, "run_times": {"this_property": ["The learned potential PET-OMat, first guess at the structure, which DFT may not use (21 atoms): 10 s on 4 vCPUs (AMD EPYC).", "The learned potential PET-OMat, screening and relaxations of candidate slabs, 3 runs (at most 96 atoms): from 5.0 min (1 face) to 10 min (13 faces) on 16 vCPUs (AMD EPYC), summing to 21 min.", "r²SCAN relaxation in a fixed cell, 4 runs (spin-polarised, cell with vacuum): from 14 min (84 atoms, 20 k-points, 12 steps) to 17 min (63 atoms, 32 k-points, 16 steps) on 16 vCPUs (Intel Xeon), summing to 63 min.", "r²SCAN single point, 8 runs (spin-polarised): from 2.7 min (21 atoms, 936 k-points) to 15 min (63 atoms, 72 k-points, cell with vacuum) on 16 vCPUs (Intel Xeon), summing to 66 min.", "Together these used 40 vCPU-hours.", "These runs were for 4 cuts of its faces together."]}}